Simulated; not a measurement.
{"formula": "Hg3GaI", "space_group": "P1", "property": "electric field gradients and quadrupole couplings", "method": {"name": "r²SCAN+rVV10", "program": "dft", "known_error": "These runs use's own PAW data, which differ from the ground state's."}, "notes": ["The gradients are for atoms at rest. Vzz is the tensor's principal value of largest size. A coupling is the size of eQVzz/h, for the isotope's tabulated quadrupole moment Q (Stone, IAEA, INDC(NDS)-0833, 2021). A site's number counts its element's sites in the structure's order.", "Spin–orbit coupling is left out, which can move the gradients at and beside Hg and I. In our tests it moved some heavy elements' by next to nothing, and Bi's in Bi₂Se₃ by over half."], "caution": "Some of these results are doubtful; see the notes after them.", "structure": {"cell": {"a": 7.179, "b": 6.628, "c": 6.697, "alpha": 113.87, "beta": 98.11, "gamma": 98.25}, "sites": [["Hg", "1a", 0, 0, 0], ["Hg", "1a", -0.0228, 0.7166, 0.5339], ["Hg", "1a", 0.2145, 0.1126, 0.4774], ["Hg", "1a", 0.433, 1.1242, 1.1082], ["Hg", "1a", 0.6544, 0.7104, 1.0777], ["Hg", "1a", 0.8113, 1.1982, 0.4735], ["Ga", "1a", 0.556, 1.1408, 0.7264], ["Ga", "1a", 0.8403, 0.3792, 0.1087], ["I", "1a", 0.1599, 0.5369, 0.9711], ["I", "1a", 0.4894, 0.6708, 0.56]], "relaxed_in": "r²SCAN+rVV10", "starting_structure": "a calculated one from the Alexandria database"}, "values": {"sites": {"Hg1": {"Vzz_1e21_V_per_m2": 10.4, "asymmetry": 0.86, "Vzz_axis": "at 65° to its shortest bond (to Ga)", "isotope": "201Hg", "quadrupole_coupling_size_MHz": 97.6, "highest_NQR_line_MHz": 54.6}, "Hg2": {"Vzz_1e21_V_per_m2": -22.5, "asymmetry": 0.29, "Vzz_axis": "towards a neighbouring Ga", "isotope": "201Hg", "quadrupole_coupling_size_MHz": 210, "highest_NQR_line_MHz": 107}, "Hg3": {"Vzz_1e21_V_per_m2": -20.0, "asymmetry": 0.61, "Vzz_axis": "towards a neighbouring Ga", "isotope": "201Hg", "quadrupole_coupling_size_MHz": 187, "highest_NQR_line_MHz": 99.0}, "Hg4": {"Vzz_1e21_V_per_m2": 11.1, "asymmetry": 0.79, "Vzz_axis": "at 86° to its shortest bond (to Ga)", "isotope": "201Hg", "quadrupole_coupling_size_MHz": 104, "highest_NQR_line_MHz": 57.3}, "Hg5": {"Vzz_1e21_V_per_m2": -4.89, "asymmetry": 0.95, "Vzz_axis": "at 16° to its shortest bond (to Ga)", "isotope": "201Hg", "quadrupole_coupling_size_MHz": 45.8, "highest_NQR_line_MHz": 26.1}, "Hg6": {"Vzz_1e21_V_per_m2": -12.9, "asymmetry": 0.45, "Vzz_axis": "towards a neighbouring Ga", "isotope": "201Hg", "quadrupole_coupling_size_MHz": 121, "highest_NQR_line_MHz": 62.5}, "Ga1": {"Vzz_1e21_V_per_m2": -4.47, "asymmetry": 0.7, "isotope": "69Ga", "quadrupole_coupling_size_MHz": 18.5, "highest_NQR_line_MHz": 9.97}, "Ga2": {"Vzz_1e21_V_per_m2": -4.26, "asymmetry": 0.66, "isotope": "69Ga", "quadrupole_coupling_size_MHz": 17.6, "highest_NQR_line_MHz": 9.43}, "I1": {"Vzz_1e21_V_per_m2": 25.1, "asymmetry": 0.27, "isotope": "127I", "quadrupole_coupling_size_MHz": 418, "highest_NQR_line_MHz": 124}, "I2": {"Vzz_1e21_V_per_m2": 29.4, "asymmetry": 0.02, "isotope": "127I", "quadrupole_coupling_size_MHz": 489, "highest_NQR_line_MHz": 147}}}, "ground_state": {"method": "r²SCAN+rVV10", "program": "dft", "energy_above_hull_meV_per_atom": 70, "magnetic_order": "none"}, "notes_on_the_results": {"notes": ["At Ga1, Ga2, I1 and I2, a coarser mesh of k-points may change the gradient by up to a quarter, or by 0.04 × 10²¹ V/m² where it is small.", "We haven't compared a gradient at Hg1, Hg2, Hg3, Hg4, Hg5 and Hg6 with measurement, so the known error doesn't cover it.", "Where the asymmetry is near 1, Vzz's sign and axis say little.", "The remaining notes are on the crystal's structure and ground state.", "The crystal's relaxation moved far from the starting structure."]}, "run_times": {"this_property": ["r²SCAN+rVV10 single point with electric field gradients (10 atoms, 1,540 k-points): 4.6 min on 16 vCPUs (Intel Xeon).", "r²SCAN+rVV10 single point with electric field gradients on a coarser k-mesh as a check (10 atoms, 720 k-points): 1.8 min on 16 vCPUs (Intel Xeon).", "Together these used 1.7 vCPU-hours."]}}